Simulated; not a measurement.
{"formula": "EuAmZrVO6", "space_group": "Cm", "property": "plasma frequency and Fermi velocity", "method": {"name": "r²SCAN+U (U = 1 eV on V)", "program": "The DFT code and BoltzTraP2 26.3.1", "known_error": "In our tests on 28 metals, its plasma frequencies missed the measured ones by 13% in the median and were mostly too high, most of all in the magnets Fe and FeSn, at 1.7 and 2.6 times the measured."}, "notes": ["BoltzTraP2 interpolated the bands from 1233 irreducible k-points. The sums over the Fermi surface are at 300 K, without spin–orbit coupling. The plasma frequency is Drude's, unscreened. All electrons are taken to have one mean free path λ, which isn't calculated. Correlations that make electrons heavier are left out.", "In reality an actinide's 5f bands are much changed by spin–orbit coupling and by correlation, which are left out, so these figures are only a rough guide wherever those bands reach the Fermi level.", "These figures depend on the U, and this method can leave a real Mott insulator metallic.", "These are the figures of the magnetic order that is given, and can change much with that order.", "The remaining notes are on the crystal's structure and ground state.", "Nearly all the compounds of Am from which the hull is built are copies of like elements' compounds, so a missing competing phase is likelier than usual.", "r²SCAN can make the volume of a compound of divalent Eu 5% too small.", "A partly filled 5f shell has several states in r²SCAN, and a calculation can end in one that is up to 0.1 eV per atom above the lowest, with another gap and another ranking of the magnetic orders. In our tests against measurement, r²SCAN bound trivalent americium too weakly, by about 0.8 eV for each Am atom, and tetravalent by 0.4. So it can make americium divalent where it really isn't.", "The ground state's moments on americium are the spins alone, without the orbital moments that spin–orbit coupling brings. In trivalent americium, the usual kind, the orbital moment cancels the spin, so americium may really have no moment.", "r²SCAN+U can choose the wrong magnetic order, or give one to a crystal that really has none.", "With a U, an order of the d orbitals can distort a crystal far more than it really does."], "caution": "Some of these results are doubtful; see the notes after them.", "values": {"plasma_frequency_eV": 0.51, "rms_fermi_velocity_1e5_m_per_s": 0.36, "resistivity_times_mean_free_path_1e-16_ohm_m2": 73.6, "lowest_plasma_frequency_eV": 0.35, "highest_plasma_frequency_eV": 0.67, "resistivity_times_mean_free_path_along_best_axis_1e-16_ohm_m2": 46.5, "resistivity_times_mean_free_path_along_worst_axis_1e-16_ohm_m2": 143, "spin_polarisation_of_current_percent": 100}, "structure": {"cell": {"a": 9.745, "b": 5.622, "c": 5.704, "beta": 125.34}, "sites": [["Eu", "2a", 0, 0, 0], ["Am", "2a", 0.4938, 0, 0.4627], ["Zr", "2a", 0.2472, 0, 0.7334], ["V", "2a", 0.7478, 0, 0.2349], ["O", "2a", 0.5017, 0, 0.8934], ["O", "2a", 0.9932, 0, 0.5705], ["O", "4b", 0.1942, 0.2566, 0.4283], ["O", "4b", 0.3008, 0.252, 0.0453]], "relaxed_in": "r²SCAN+U (U = 1 eV on V)", "starting_structure": "a guess, made by putting other elements into another crystal's structure, with its cell estimated from like compounds, by learned potentials and a fit to DFT's volumes"}, "ground_state": {"method": "r²SCAN+U", "program": "dft", "energy_above_hull_meV_per_atom": 18, "magnetic_order": "ferromagnetic", "kind_of_order_is_decided_in_this_method": false}, "notes_on_the_results": {"notes": ["The plasma frequency is 0.67 eV at 20° from the normal to the ab plane, 0.45 along b and 0.35 along [10−1], with a root mean square of 0.51.", "The resistivity times λ is 46.5 × 10⁻¹⁶ Ω m² at 19° from the normal to the ab plane, 81.4 along b and 143 at 19° from a, with a harmonic mean of 73.6.", "The mean plasma frequency is 0.51 eV for the majority spin and 0.00 eV for the minority spin, which add in squares. In these sums the two spins have 0.97 and 0.00 states per eV and atom. With one relaxation time, the current's spin polarisation is 100%, in favour of the majority spin.", "r²SCAN+U puts europium's filled 4f states too high, so the real crystal may be a semiconductor, with no Fermi surface.", "The remaining notes are on the crystal's structure and ground state.", "The crystal's relaxation began in space group F-43m with 10 atoms in the primitive cell, and didn't keep that symmetry.", "The magnetic order is undecided, since the lowest states are too close to rank with confidence.", "r²SCAN puts europium's filled 4f states too high, which often closes a gap, and then makes its magnetic order unreliable. In that functional the crystal's electrons nearly fill whole bands, so the real one may well be a semiconductor. r²SCAN puts the filled 5f levels of americium too high and the empty ones too low, which can close a gap, and then makes its magnetic order unreliable."]}, "run_times": {"this_property": ["r²SCAN+U single point with band energies, 6 runs (10 atoms, 864 k-points, spin-polarised): from 2.3 min (bands at 616 k-points) to 5.7 min (bands at 617 k-points) on 16 vCPUs, summing to 27 min.", "BoltzTraP2, band interpolation and Boltzmann transport, 3 runs (10 atoms, 8 bands): from 4 s (164 irreducible k-points) to 12 s (1,233 irreducible k-points) on 4 vCPUs (AMD EPYC), summing to 21 s.", "Together these used 7.1 vCPU-hours."]}}